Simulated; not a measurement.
{"formula": "SnO", "space_group": "P4/nmm", "property": "pair of antisites", "of": {"defect": "O and Sn on each other's sites", "ends_as": "another defect, in which an exchanged atom lies far from the site that it was given", "charge": 0}, "method": {"name": "r²SCAN+rVV10 supercell, relaxed in a fixed cell", "program": "dft", "known_error": "It wasn't checked against measurement; in seven tests a larger cell changed it by up to 0.34 eV, and may change it by more where the two atoms aren't neighbours or leave their sites."}, "notes": ["Two nearby atoms of unlike elements, from among O and Sn, were exchanged in a supercell of 64 atoms that repeats every 10.7 Å, and all atoms were relaxed in the fixed cell.", "The values leave out spin–orbit coupling."], "caution": "Some of these results are doubtful; see the notes after them.", "structure": {"origin_choice": 2, "cell": {"a": 3.794, "c": 4.768}, "sites": [["Sn", "2c", 0.25, 0.25, 0.2403], ["O", "2a", 0.75, 0.25, 0]], "relaxed_in": "r²SCAN+rVV10", "starting_structure": "a measured one from the Crystallography Open Database"}, "values": {"energy_to_exchange_two_nearby_atoms_eV": 5.84}, "ground_state": {"method": "r²SCAN+rVV10", "program": "dft", "energy_above_hull_meV_per_atom": 39, "magnetic_order": "none"}, "notes_on_the_results": {"notes": ["The cheapest pair that stays exchanged is O–Sn (4.39 Å), whose exchange takes 5.84 eV.", "The exchanged Sn ends 2.0 Å and the exchanged O ends 1.7 Å from the site that it was given, so the energy is that of what the swap turns into, and not of a plain pair of antisites. The distances that shorten by 0.4 Å or more, to under 3.6 Å, are 2 Sn–Sn from 4.09 to 2.81 Å, 2 O–Sn from 3.65 to 2.09 Å, 1 O–Sn from 3.65 to 2.31 Å, 6 Sn–Sn from 3.79 to 3.33 Å, 1 O–Sn from 4.09 to 3.11 Å, 1 O–Sn from 4.77 to 3.14 Å and 9 more, which may include new bonds. Besides, 1 O and 6 Sn move by 0.7 to 2.0 Å.", "A learned potential (PET-OMat) gave DFT its first guess. It also pushed the atoms around this pair to look for other minima, and the lowest that it reached in that way led DFT to the form that counts. O–Sn (2.22 Å) doesn't count, since on relaxing one of the two atoms goes back to its own site. O–Sn (4.09 Å) doesn't count, since in that potential one of the two atoms goes back to its own site.", "The remaining notes are on the crystal's structure and ground state.", "Only estimates put some other structures of this formula higher, so one may still be lower. They rest partly on a stored DFT result in the DFT code's r²SCAN+rVV10, and partly on structures that a learned potential relaxed, and DFT didn't.", "The ground state's bands, in r²SCAN+rVV10, touch or overlap only slightly, and that functional can close a real gap."]}, "run_times": {"this_property": ["The learned potential PET-OMat, relaxations of a supercell with an antisite pair, 2 runs (64 atoms): 27 s (1 defect position) and 2.1 min (2 defect positions) on 16 vCPUs.", "r²SCAN+rVV10 relaxation in a fixed cell, 3 runs (64 atoms, 16 k-points): from 12 min (19 steps) to 18 min (12 steps) on 16 vCPUs, summing to 43 min.", "r²SCAN+rVV10 single point, 5 runs (64 atoms): from 3.4 min to 8.4 min (both of those: 16 k-points, spin-polarised) on 16 vCPUs, summing to 27 min.", "r²SCAN+rVV10 single point, 2 runs (4 atoms): 9 s (256 k-points) and 12 s (576 k-points) on 4 vCPUs (Intel Xeon).", "Together these used 19 vCPU-hours.", "Its runs, timed or not, include those on the perfect crystal."]}}